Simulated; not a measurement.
{"formula": "Li(H2Se)(SeH)", "space_group": "C2/m", "property": "Bader charges", "method": {"name": "r²SCAN+rVV10, with Bader's analysis of the density", "program": "our DFT code", "known_error": "In our tests on over 100 crystals, our DFT code's and VASP's mean charges of an element differed by 0.01 e in the median, and by about 0.3 e at most, in perchlorates, where our DFT code's match a calculation with all the electrons."}, "notes": ["Sites are numbered by element in the order of the structure's list, and are given only where an element's atoms differ by 0.05 e or more.", "A Bader charge is not an oxidation state: in a salt it's usually smaller, and in an alloy it also counts how the atoms share the space.", "Our own script averages the atoms' charges, and gives any maximum of the density on a bond between two like atoms of a non-metal or metalloid to those atoms.", "The remaining notes are on the crystal's structure and ground state.", "The gap in r²SCAN+rVV10 is typically 20 to 30% too narrow, by our tests."], "structure": {"cell": {"a": 9.843, "b": 11.05, "c": 4.474, "beta": 109.57}, "sites": [["Li", "4g", 0, 0.1377, 0], ["H", "4i", 0.2627, 0, 0.8948], ["H", "8j", 0.1169, 0.3451, 0.6082], ["Se", "4h", 0, 0.2505, 0.5], ["Se", "4i", 0.2217, 0, 0.1816]], "relaxed_in": "r²SCAN+rVV10", "starting_structure": "a calculated one, made by putting other elements into a structure from the Materials Project or the Crystallography Open Database and relaxing it with the learned potential PET-OMat"}, "values": {"mean_charges_e": {"Li": 0.88, "H": 0.0, "Se": -0.44}, "charges_of_unlike_sites_e": {"H1": -0.09, "H2": 0.04, "Se1": -0.27, "Se2": -0.61}, "mean_basin_volumes_Å3": {"Li": 3.9, "H": 7.8, "Se": 40.1}}, "ground_state": {"method": "r²SCAN+rVV10", "program": "our DFT code", "energy_above_hull_meV_per_atom": 39, "magnetic_order": "none"}, "notes_on_the_results": {"notes": ["The basins leave out 6% of the cell, where the density is under 0.001 electrons per bohr³."]}, "run_times": {"this_property": ["Our DFT code, r²SCAN+rVV10 single point with Bader charges (12 atoms, 200 k-points): 13 s on 16 vCPUs (Intel Xeon)."]}}